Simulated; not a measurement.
{"formula": "YNiSb", "space_group": "F-43m", "property": "point defect", "of": {"defect": "Te on Sb's site"}, "method": {"name": "HSE06 supercell at one k-point, with the atoms held where r²SCAN left them after a search in PBEsol, and corrected for its size", "program": "VASP 6.6.1, with our DFT code for the band gap and the permittivities, our DFT code for the step to the valence-band top, and pydefect 0.10.1 for the correction", "known_error": "Twenty donors' levels were 0.13 eV from measured ones on average, but the eight deeper than 0.1 eV were 0.3 off and the worst 1.2. Any check of this hybrid's levels against measurement, here or in the notes, used r²SCAN's step from the supercell's highest filled level to the valence-band top. None was repeated with the hybrid's own step, which is used here. That step is calculated in our DFT code, and is taken to be the same in VASP."}, "notes": ["Charges from +1 to −1 were calculated, in a supercell of 48 atoms whose images lie 11.0 Å apart. There, at one mean-value k-point, away from Γ, VASP relaxed ten defect structures with PBEsol, and then, with r²SCAN, the best at each charge that the defect held. A relaxation stops, often at its first step in the second functional, once it is predicted to gain under 4 meV more in the first or 8 meV in the second, and that gain is counted. One that runs out of steps may have up to 50 meV left. The size correction (after Kumagai and Oba) uses a static permittivity of 19.7.", "Only the nearest neighbours are listed, so longer bonds may be left out.", "A shallow level's depth isn't the hybrid's own, since the model takes its mass and permittivity from the study in r²SCAN."], "caution": "Some of these results are doubtful; see the notes after them.", "structure": {"cell": {"a": 6.33}, "sites": [["Y", "4a", 0, 0, 0], ["Ni", "4c", 0.25, 0.25, 0.25], ["Sb", "4b", 0.5, 0.5, 0.5]], "relaxed_in": "r²SCAN", "starting_structure": "a measured one from the Crystallography Open Database"}, "values": {"host_band_gap_eV": 0.44, "stable_charges": null, "transition_levels": [{"charges": "+1/0", "above_valence_band_eV": 0.41, "below_conduction_band_eV": 0.03, "kind": "shallow donor"}]}, "ground_state": {"method": "r²SCAN", "program": "our DFT code", "energy_above_hull_meV_per_atom": 0, "magnetic_order": "none"}, "notes_on_the_results": {"notes": ["VASP then ran HSE06 on two of the defect's structures and on the perfect cell, with the atoms held. Those are the states that were stable in r²SCAN or might become so, and the hybrid hasn't tested any other charge. The valence-band top is the perfect cell's highest level, moved by HSE06's own step from its k-point to the true top, and the gap of 0.4 eV is HSE06's by our DFT code. These values leave out spin–orbit coupling, which narrows the ground state's gap by 0.04 eV. The step from the perfect cell's highest filled level to the valence-band top is 0.62 eV, by two HSE06 runs in our DFT code on r²SCAN's structures: the perfect supercell at its one k-point, and the crystal's own cell on a k-mesh. Having only one k-point shifts that level, usually downwards through the exact exchange, and counting the step from it cancels that error.", "The level (+1/0) is shallow: no deeper state of its electron was found, and a hydrogen-like model with a calculated band mass of 0.76 free-electron masses binds it by roughly 0.027 eV.", "Counting from the valence-band top, the study from r²SCAN's energies, in the same gap, has (+1/0) shallow, about 0.027 eV from the conduction-band bottom by a hydrogen-like model.", "At a charge of +1, it has 4 Ni at 2.74 Å and 6 Y at 3.19 Å, where Sb had 4 Ni at 2.74 Å and 6 Y at 3.17 Å.", "In HSE06 some of the charge is in a band at a charge of 0, so that state is left out.", "This method can miss carriers that trap themselves on low-spin Co in its oxides, so it may miss one on Ni here, and a shallow level may in truth be deep. At a charge of −1 the extra electrons spread widely from each of the search's usual starting structures that settled in PBEsol, whose conduction band lies too low. So four distorted starting structures were relaxed again at a k-point where that band lies 0.52 eV higher. None gave a settled structure with those electrons localised in the gap. A DX centre isn't ruled out.", "These further numbers aren't settled. A state at a charge of 0 isn't counted, since some of the charge is in a band. If it is counted, then by HSE06's own states, at +1 and 0, (+1/0) lies 0.21 eV below the conduction-band bottom. The energy of so spread an electron depends on the cell. At its one k-point, the perfect crystal's lowest empty level lies 0.07 eV above the conduction-band bottom, and the electron gains up to 0.13 eV by exchange with itself.", "This study doesn't settle the stable charges, so no value is given for them.", "The remaining notes are on the crystal's structure and ground state.", "Without spin–orbit coupling, a narrow gap in r²SCAN of a compound of Sb, Te, Hg or Tl can be too wide as well as too narrow."]}, "run_times": {"this_property": ["Our DFT code, r²SCAN single point (3 atoms, 5×5×5 k-mesh): 6 s on 4 vCPUs (AMD EPYC).", "Our DFT code, HSE06 single point with band energies (3 atoms, 6×6×6 k-mesh, bands at 1 k-point): 15 s on 16 vCPUs (AMD EPYC).", "Our DFT code, r²SCAN single point with band energies (3 atoms, 7×7×7 k-mesh, bands at 4 k-points): 5 s on 4 vCPUs (AMD EPYC).", "Our DFT code, r²SCAN DFPT Γ-point phonons, permittivity and Born charges with their ground state (3 atoms, 7×7×7 k-mesh, further k-points of its own for the field's response): 22 s on 4 vCPUs (AMD EPYC).", "pydefect, finite-size charge corrections, 10 runs: 2 to 3 s each on 4 vCPUs (AMD EPYC), summing to 24 s.", "Our DFT code, HSE06 single point of the perfect supercell for the step to the valence-band top (48 atoms, 1 k-point): 34 s on 16 vCPUs (Intel Xeon).", "Our DFT code, HSE06 single point with band edges for the step to the valence-band top (3 atoms, 392 k-points): 17 s on 16 vCPUs (Intel Xeon).", "Its runs, timed or not, include those on the perfect crystal, and the semilocal search for the defect's structures."]}}